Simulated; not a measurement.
{"formula": "Ca2MgPd4Sn3", "space_group": "P-4m2", "property": "orbital make-up of the electronic states", "method": {"name": "r²SCAN, with Löwdin's projections of the states", "program": "our DFT code", "known_error": "In our tests on 61 crystals, our DFT code and VASP agreed within 0.05 eV on a centre and 1 point on a share nine times in ten, but another choice of orbitals often changes a share by 10 to 60% of itself, and typically moves a centre by 0.1 eV, or by 0.3 for an early metal's d and 0.7 for a metal's p."}, "notes": ["Our DFT code projects the states on free atoms' orbitals, made orthogonal by Löwdin's method, and our own script averages over energy, so counts and shares are approximate.", "A shell's centre is the mean energy of the middle 80% of its filled states, over all its element's atoms, and its marks are the means around their 10% and 90% points. Its count includes its share of the bonds, so a formally empty shell has one too.", "Energies are from the Fermi level, and states are counted down to −12 eV, or −17 for Sn 5s and Sn 5p. A shell may have gaps between its marks, so its centre is a mean and needn't be a level. Weight in a distant band can pull a mark far out, and the centre too.", "Densities of states are of both spins, and are converged to about 5%, except beside narrow peaks and in dips. Those at the Fermi level are averaged over about 0.1 eV, so beside a steep edge they take in its tail.", "The rest of the states lies in shells that aren't named, such as most elements' outer s, or in no orbital, as between the atoms. Most metals' empty p shells aren't projected on, so their neighbours' counts and shares take in part of that weight.", "The empty d shell of Ca is projected on for the shares, and not for the counts.", "The d shell of Ca is wide enough to take in part of the neighbours' states, so its weight at the Fermi level can be too high.", "These states are calculated without spin–orbit coupling, which would split Sn 5p."], "structure": {"cell": {"a": 4.445, "c": 11.089}, "sites": [["Ca", "2g", 0, 0.5, 0.2578], ["Mg", "1a", 0, 0, 0], ["Pd", "1c", 0.5, 0.5, 0.5], ["Pd", "1d", 0, 0, 0.5], ["Pd", "2g", 0, 0.5, 0.8647], ["Sn", "1b", 0.5, 0.5, 0], ["Sn", "2g", 0, 0.5, 0.6299]], "relaxed_in": "r²SCAN", "starting_structure": "a calculated one from the Alexandria database"}, "values": {"filled_shells": {"Pd 4d": {"electrons_per_atom": 9.5, "centre_eV": -3.3, "lower_mark_eV": -4.4, "upper_mark_eV": -2.1}, "Sn 5s": {"electrons_per_atom": 1.5, "centre_eV": -7.68, "lower_mark_eV": -8.9, "upper_mark_eV": -2.2}, "Sn 5p": {"electrons_per_atom": 3.2, "centre_eV": -2.81, "lower_mark_eV": -4.8, "upper_mark_eV": -0.4}}, "states_at_the_fermi_level_per_eV_per_atom": 0.5, "mean_states_per_eV_per_atom_in_ranges_from_the_fermi_level": {"−1.5 to 0 eV": 0.44, "−0.3 to 0 eV": 0.5, "0 to 0.3 eV": 0.5, "0 to 1.5 eV": 0.42}, "shares_at_the_fermi_level_percent": {"Sn 5p": 43, "Pd 4d": 21, "Ca 3d": 17, "Sn 5s": 3, "the rest": 16}, "states_at_the_fermi_level_per_eV_per_atom_of_its_element": {"Ca 3d": 0.43, "Pd 4d": 0.26, "Sn 5s": 0.046, "Sn 5p": 0.71}}, "ground_state": {"method": "r²SCAN", "program": "our DFT code", "energy_above_hull_meV_per_atom": 62, "magnetic_order": "none"}, "notes_on_the_results": {"notes": ["Within 1.5 eV of the Fermi level the density of states, per eV and atom and averaged over about 0.1 eV, is highest (0.54) at −0.50 eV. Within 1.5 eV of the Fermi level it is lowest (0.28) at −1.40 eV."]}, "run_times": {"this_property": ["Our DFT code, r²SCAN single point with density of states, 2 runs (10 atoms, 256 k-points, 1,350-point k-mesh for the density of states): 52 to 54 s each on 16 vCPUs (Intel Xeon).", "Of these, the runs added for the analysis of the shells (methods run: r²SCAN) used 14 vCPU-minutes.", "Of these, the runs added for the analysis of the Fermi level (methods run: r²SCAN) used 14 vCPU-minutes.", "A calculation may also rest on runs that weren't added for it."]}}